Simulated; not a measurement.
{"material": "amorphous Ta₅₆Ti₃₇Sc₇ oxide", "nominal_atomic_percent": {"O": 69.18, "Sc": 2.16, "Ta": 17.26, "Ti": 11.4}, "how_its_cells_were_made": "The learned potential PET-MAD-S 1.6 cooled 6 melts of about 103 atoms (starting temperature 4000 to 4500 K) at 87 to 98 K/ps, with its pressure corrected to DFT's, to 45% of their starting temperature, and then to 300 K in a few ps. VASP, in r²SCAN+rVV10 without spin, then relaxed each glass's atoms and volume at 0 K. Springs kept the hot anions from pairing. So fast a quench leaves more disorder than a real glass has, and the composition may really crystallise or unmix.", "cells": 6, "density": {"method": "The volume that VASP's r²SCAN+rVV10 gave after the learned potential's quench.", "known_error": "It was 4% from the measured density (root mean square) in 45 oxide glasses and dense films.", "g_per_cm3": 6.25}, "thermal_conductivity": {"method": "Calculated by the harmonic theory of Allen and Feldman, in r²SCAN+rVV10 without spin, by our plane-wave PAW DFT code. That relaxed each cell's atoms again at its volume, to 0.003 eV/Å, and found its force constants by perturbation theory, at 500 eV and Γ. They were interpolated to 4×4×4 wavevectors, with the long-ranged forces of the Born charges. A mode's diffusivity sums its couplings to the others by the heat flux, and we gave that sum's delta function a Gaussian's standard deviation of 1.1 to 1.2 meV, which is four spacings of the lower half of the modes. The modes have Bose–Einstein statistics, and the structure is frozen at every temperature. Anharmonicity, the long free paths of sound waves, any electrons' heat and a film's interfaces are left out.", "known_error": "It usually reads low, and it failed its check on films. For about 55 bulk oxide glasses at room temperature, it gave a median 0.8 of the measured value, and 0.65 to 1.1 for eight in ten. About a quarter of those were measured as diffusivities, which we multiplied by our own heat capacities. For 19 oxide and nitride films the median was 0.8 too, but that range was 0.5 to 1.6, and it predicted the changes between one laboratory's films no better than assuming none. In–Zn and In–Ga–Zn oxides read 0.45 to 0.75, and no oxide of Hf or Zr could be checked. Other temperatures are nearly unchecked, and the cold values can be much lower still, as Si₃N₄'s was at 100 K.", "numerical_tests": "In tests on three to fourteen oxide cells each, other k-points, a higher cutoff or HSE06 moved the value at 300 K by under 2%. Twice the atoms moved Al₂O₃'s by 2%, and SiO₂'s by −1 ± 8%. VASP's force constants, with our own sum, agreed within 3% in two cells.", "cautions": ["Some of these results are doubtful; see the notes after them."], "at_300_k_w_per_m_k": 0.785, "its_standard_error_over_the_cells": 0.01, "by_cell_at_300_k_w_per_m_k": {"1": 0.743, "2": 0.781, "3": 0.804, "4": 0.762, "5": 0.798, "6": 0.823}, "thermal_diffusivity_at_300_k_mm2_per_s": 0.335, "by_temperature_w_per_m_k": {"100 K": 0.377, "150 K": 0.53, "200 K": 0.642, "250 K": 0.724, "300 K": 0.785, "400 K": 0.865, "500 K": 0.911, "600 K": 0.94}, "notes_on_the_results": {"cautions": ["In cell 5, some interpolated modes away from Γ are imaginary, and are left out."]}}, "minimum_thermal_conductivity": {"method": "Cahill and Pohl's formula, for comparison, with the speeds of sound from Voigt's averages of VASP's r²SCAN+rVV10 elastic constants. For those a learned potential proposed how the ions follow a strain.", "known_error": "For about 75 oxides and nitrides, the value at 300 K was a median 1.0 times the measured one, and 0.7 to 1.6 for eight in ten. Such cells' Young's moduli average about a fifth under the measured ones, so the speeds are probably a tenth low.", "longitudinal_and_transverse_speeds_km_per_s": [4.41, 2.45], "at_300_k_w_per_m_k": 0.86, "at_high_temperature_w_per_m_k": 0.94}, "thermodynamics": {"method": "Our harmonic sums over the same r²SCAN+rVV10 modes of our DFT code, at constant volume.", "known_error": "They weren't checked against measurements. They leave out anharmonicity, expansion, the glass transition and the configurational entropy.", "heat_capacity_j_per_g_k": {"100 K": 0.152, "150 K": 0.231, "200 K": 0.292, "250 K": 0.339, "300 K": 0.375, "400 K": 0.421, "500 K": 0.448, "600 K": 0.465}, "vibrational_entropy_at_300_k_j_per_k_and_mole_of_atoms": 19.2, "zero_point_energy_mev_per_atom": 72.8}, "vibrations": {"method": "Our sums over the same harmonic r²SCAN+rVV10 modes and Allen–Feldman diffusivities of our DFT code, with the cells pooled. A participation ratio is 1 where all atoms share a mode's energy equally.", "known_error": "They weren't checked against measurements. In four cells of various glasses, VASP's wavenumbers agreed within about 5 cm⁻¹ (root mean square). So small a cell describes the lowest band poorly, and overstates a localised mode's participation ratio.", "columns": ["per cent of the modes", "their mean diffusivity in mm²/s", "per cent of the conductivity at 300 K", "their mean participation ratio at Γ", "per cent of the infrared intensity at Γ, by the Born charges of every cell"], "by_wavenumber_per_cm": {"0 to 100": [9.1, 0.524, 19.2, 0.22, 0.6], "100 to 200": [16.4, 0.359, 22.8, 0.36, 4.4], "200 to 300": [17.3, 0.349, 21.7, 0.42, 12.8], "300 to 400": [14.1, 0.305, 13.9, 0.39, 15.0], "400 to 500": [12.9, 0.238, 8.6, 0.31, 15.5], "500 to 600": [9.4, 0.236, 5.2, 0.25, 19.3], "600 to 700": [8.9, 0.246, 4.2, 0.24, 19.1], "700 to 800": [4.0, 0.273, 1.7, 0.23, 7.2], "800 to 900": [4.5, 0.362, 1.9, 0.23, 4.0], "900 to 1000": [3.5, 0.198, 0.6, 0.13, 2.1], "1000 to 1100": [0.1, 0.025, 0.0, 0.06, 0.0]}}, "dielectric_response": {"method": "Perturbation theory in r²SCAN+rVV10 by our DFT code, on a shifted 2×2×2 mesh, with the ions' part from the harmonic modes at Γ. One soft mode can dominate that part in a cell, so these are medians over every cell.", "known_error": "These weren't themselves checked against measurements. In 356 oxide cells both constants were a median 2% above those of a method in VASP, whose static constant erred by about 25% against measured oxides. That one was 1.6 to 1.8 times too high for five of nine films with much La or Zr, and only 0.4 to 0.6 of the four highest measured constants, those of Nb₂O₅, SrTa₂O₆, LaLuO₃ and a bismuth borate.", "electronic_dielectric_constant": 4.65, "static_dielectric_constant": 23.1, "mean_born_charges_e": {"O": -2.54, "Sc": 4.09, "Ta": 6.31, "Ti": 5.05}}, "run_times": ["r²SCAN+rVV10 relaxation, perturbation theory with a field and Allen–Feldman sums in our DFT code, 6 runs (100 to 104 atoms): 439 to 716 s each on 16 vCPUs (AMD EPYC)."]}